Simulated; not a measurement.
{"formula": "Ti4Co3Ni", "space_group": "R-3m", "property": "magnetic moments under pressure", "method": {"name": "r²SCAN, from cells of slightly less and more volume with the shape and atoms relaxed, at 0 K", "program": "dft", "known_error": "In our tests of r²SCAN on three strongly magnetic metals, the net moment's fall with pressure was within 12% of the measured one in two of them, but three times too small in YFe₂, and in 29 crystals whose d ln m/d ln V was 1 or more, another meta-GGA found no magnetic order in half, and typically differed by a factor of two in the rest."}, "notes": ["The remaining notes are on the crystal's structure and ground state.", "r²SCAN puts the magnetic metals Cr, Fe and Co too low in energy beside many of their compounds, so one that has been made can seem unstable, most of all where that element is among its competing phases.", "r²SCAN can give a metal moments that are too large, or that the real one lacks, and can choose the wrong order."], "values": {"log_moment_slope_with_log_volume": 1.82, "hydrostatic_bulk_modulus_GPa": 159}, "structure": {"cell": {"a": 4.233, "c": 20.719}, "sites": [["Ti", "6c", 0, 0, 0.1247], ["Ti", "6c", 0, 0, 0.375], ["Co", "3a", 0, 0, 0], ["Co", "6c", 0, 0, 0.2494], ["Ni", "3b", 0, 0, 0.5]], "relaxed_in": "r²SCAN", "starting_structure": "a calculated one from the Alexandria database"}, "ground_state": {"method": "r²SCAN", "program": "dft", "energy_above_hull_meV_per_atom": 25, "magnetic_order": "ferrimagnetic"}, "notes_on_the_results": {"notes": ["With 2% less and more volume (steps of 0.02 in ln V), and the shape and atoms relaxed, in the same magnetic order, the pressure changes by +3.32 and −3.05 GPa, which is a bulk modulus of 159 GPa. Each 1% of volume changes a by 0.33% and c by 0.34%.", "The integral of the spin density's size, which is 0.93 μB per atom, changes by −3.67% when squeezed and by +3.59% when stretched, so d ln m/d ln V is 1.82. The net moment changes by +0.020 and −0.019 μB per formula unit."]}, "run_times": {"this_property": ["r²SCAN relaxation in a fixed cell, 5 runs (8 atoms, 864 k-points, spin-polarised): from 12 s (1 step) to 24 s (3 steps) on 16 vCPUs (AMD EPYC), summing to 86 s."]}}